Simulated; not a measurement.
{"formula": "Li2FeRh3O8", "space_group": "R-3m", "property": "magnetocrystalline anisotropy and orbital moments", "method": {"name": "r²SCAN with spin–orbit coupling, by second variation with a local stand-in for r²SCAN's exchange–correlation kernel in the spins' response", "program": "dft", "known_error": "On 20 ferromagnetic metals in our tests, given their measured structures and orders, it had the measured easy direction for 15 and the anisotropy constant within a factor of two for 10, but another order can reverse its sign."}, "notes": ["The finest k-mesh has 2,744 points, with 92 empty bands and a smearing of 0.1 eV.", "An element's sites are numbered as they come in the structure.", "The remaining notes are on the crystal's structure and ground state.", "r²SCAN+U can choose the wrong magnetic order, or give one to a crystal that really has none."], "caution": "The crystal's structure or ground state is in some doubt; see the notes after the results.", "structure": {"cell": {"a": 6.062, "c": 14.3}, "sites": [["Li", "6c", 0, 0, 0.3812], ["Fe", "3a", 0, 0, 0], ["Rh", "9d", 0.5, 0, 0.5], ["O", "6c", 0, 0, 0.2363], ["O", "18h", 0.1516, 0.8484, 0.089]], "relaxed_in": "r²SCAN+U (U = 2.5 eV on Fe)", "starting_structure": "a guess, made by putting other elements into another crystal's structure, and relaxing or resizing it with learned potentials"}, "values": {"anisotropy_constant_MJ_per_m3": null}, "ground_state": {"method": "r²SCAN+U", "program": "dft", "energy_above_hull_meV_per_atom": 32, "magnetic_order": "ferromagnetic"}, "notes_on_the_results": {"notes": ["None of the figures below is given as a value, since it is an oxide or a halide that comes out as a metal, which is often false and then spoils the anisotropy.", "Spin–orbit coupling is added to the collinear state by second variation. In r²SCAN the spin moments within atomic spheres are Fe 3.76, Rh −0.29, O1 −0.04 μB. This calculation leaves out the U, so its moments and gap differ from the ground state's. The net spin moment gives μ₀M = 0.23 T. The magnetic atoms are taken to be those of Fe and Rh.", "The spins come out lying in the plane at right angles to c. Along c they cost 0.59 meV per magnetic atom more, so K = −2.47 MJ/m³, to within about 0.53 from the k-points and their smearing.", "Orbital moments within atomic spheres, in second variation, with the spins along c and then along a, and positive where parallel to the atom's spin: Fe 0.025 and 0.018; Rh 0.052 and 0.075; O1 0.002 and 0.006; O2 −0.005 and −0.006 μB.", "The remaining notes are on the crystal's structure and ground state.", "The ground state's Fermi level lies about 0.7 eV below a gap of about 1.3 eV, with 2 holes between them for every 14 atoms.", "The crystal comes out as a metal with its U, which suits insulators: a U favours moments, and an order of charges or orbitals that would open a gap can be missed.", "The ground state leaves out spin–orbit coupling, which is strong on Rh, and can change or remove the moments, and with them the order and any gap."]}, "run_times": {"this_property": ["r²SCAN single point with force-theorem magnetic anisotropy, 2 runs (14 atoms, 7×7×7 k-mesh, spin-polarised): 18 s and 2.5 min (14×14×14 k-mesh for the non-self-consistent bands) on 16 vCPUs.", "pymatgen, Ewald sums of magnetic dipoles: 1 s on 4 vCPUs (AMD EPYC).", "Together these used 45 vCPU-minutes."]}}